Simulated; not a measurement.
{"property": "migration barrier of a dopant or an impurity", "host": "LaAlO3", "host_structure": "rhombohedral", "guest": "P", "defect": "interstitial P", "charge": 5, "unpaired_electrons": 0, "choice_of_charge": "A rough first look in r²SCAN tried the charges +5, +3, +1 and −1. This one was taken as the lowest of those over part of the gap. It needn't be the stable one at a given Fermi level.", "definition": "The highest point of the lowest path that was found on which the guest can travel without end in at least one direction, counted from the defect's lowest form (a form is a relaxed local minimum), at a fixed charge and spin. As for diffusion in equilibrium, the path needn't pass through that form, though a guest that starts there has to get out of it first. The guest may take a host atom's site while that atom stays beside it (within 3.3 Å for the lowest form, unless the path has a lower one, and about 4.7 Å on the way, or 0.3 Å more in the larger cell). It leaves out the energy to form the defect, and any trapping at others.", "method": "Plane-wave PAW DFT in our DFT code, on the host's r²SCAN lattice, with the supercell fixed and all atoms free. Forms were relaxed from many starts and joined by climbing-image elastic bands, in r²SCAN at 420 eV, in 80 sites with one mean-value k-point. The search then went on from its low forms and hops in 270 sites with the Γ point. In all it took 244 relaxations and 228 bands in r²SCAN. r²SCAN's barrier is from single points on the deciding structures, at 520 eV with one mean-value k-point. HSE06's adds to each of those the change from r²SCAN to HSE06 in the 80-site cell, where both relaxed the forms and the bands. HSE06 had no search of its own. The barrier has no spin polarisation. Single points at 420 eV, with the searches' k-points, then tested the lowest form and the highest saddle against r²SCAN's triplet and, if that lay under 2.5 eV above, against a start with opposite spins. Warnings about magnetism can come from those. A charged cell has a uniform background, and no correction, which would nearly cancel in a barrier. There is no zero-point, thermal, spin–orbit or added dispersion term.", "known_errors": "Against measured barriers of interstitials, r²SCAN missed 13 in covalent semiconductors, mostly silicon, by 0.11 eV on average (at worst 0.75 too low); 5 of H, Li and He in TiO₂, SnO₂ and In₂O₃ by 0.42 eV on average (at worst 1.15 too low); and 10 loosely measured ones, most in nitrides, by 0.43 eV on average (at worst 1.15 too low). HSE06 did about as well. None was of a halogen or in HfO₂, ZrO₂ or Al₂O₃, and a measured barrier can include trapping or be along a harder direction. The search can miss a lower form or path. A second one, with other random starts and twice the effort, moved 3 of 97 barriers by over 0.1 eV. VASP, on the same structures, came within 0.02 eV of 18 r²SCAN barriers of closed-shell defects in hosts with a gap, on average, and 0.11 at worst.", "doubts": ["Some of these results are doubtful; see the notes after them."], "migration_barrier_eV": {"r2SCAN": 1.48, "HSE06": 1.44}, "r2SCAN_barrier_is_for_travel": "in all three dimensions", "directions": {"about": "These are r²SCAN's as relaxed, and those by extent count from form A. Directions and planes are in the conventional cell, and stand for their equivalents, which together may span more dimensions than one path does. All but the lowest had a lighter search, and so are upper bounds.", "r2SCAN_barriers_by_extent_of_travel_eV": {"in all three dimensions": 1.47}}, "path": {"about": "Structures and energies here are r²SCAN's as relaxed, before the final single points, and energies count from form A. A letter stands for all of a form's copies by symmetry, and a hop may be taken either way. Up to five of the lowest forms are listed, with those on the path. Other atoms than those named may lie well off their sites.", "forms": {"A": {"r2SCAN_energy_eV": 0.0, "is": "P 0.7 Å from a site of Al, with a displaced Al atom 2.4 Å from it. Nearest to the guest are 4 O at 1.51 to 1.57 Å."}, "B": {"r2SCAN_energy_eV": 0.05, "is": "P 0.7 Å from a site of Al, with a displaced Al atom 2.4 Å from it. Nearest to the guest are 4 O at 1.51 to 1.56 Å."}, "C": {"r2SCAN_energy_eV": 0.05, "is": "P 0.6 Å from a site of Al, with a displaced Al atom 2.6 Å from it. Nearest to the guest are 4 O at 1.53 to 1.58 Å."}, "D": {"r2SCAN_energy_eV": 0.11, "is": "P between the sites. Nearest to the guest are 5 O at 1.52 to 1.67 Å."}, "E": {"r2SCAN_energy_eV": 0.18, "is": "P between the sites. Nearest to the guest are 4 O at 1.50 to 1.54 Å."}, "F": {"r2SCAN_energy_eV": 0.26, "is": "P 0.9 Å from a site of O. Nearest to the guest are 5 O at 1.52 to 1.67 Å."}, "G": {"r2SCAN_energy_eV": 0.26, "is": "P between the sites. Nearest to the guest are 4 O at 1.50 to 1.54 Å."}, "H": {"r2SCAN_energy_eV": 0.26, "is": "P between the sites. Nearest to the guest are 4 O at 1.50 to 1.54 Å."}}, "hops": [{"hop": 1, "between": ["D", "E"], "largest_moves": "P by 0.7 Å and O by 0.6 Å", "r2SCAN_energies_along_it_eV": [0.11, 0.47, 0.3, 0.22, 0.18]}, {"hop": 2, "between": ["E", "G"], "largest_moves": "O by 1.3 Å, O by 1.3 Å and P by 0.7 Å", "r2SCAN_energies_along_it_eV": [0.18, 1.41, 1.47, 0.4, 0.26], "is_the_highest": true}, {"hop": 3, "between": ["F", "G"], "largest_moves": "P by 0.7 Å, O by 0.6 Å and O by 0.5 Å", "r2SCAN_energies_along_it_eV": [0.26, 0.28, 0.61, 0.35, 0.26]}, {"hop": 4, "between": ["F", "H"], "largest_moves": "P by 0.7 Å, O by 0.6 Å and O by 0.5 Å", "r2SCAN_energies_along_it_eV": [0.26, 0.61, 0.41, 0.3, 0.26]}, {"hop": 5, "between": ["E", "H"], "largest_moves": "O by 1.4 Å, O by 1.4 Å, O by 1.1 Å and P by 0.6 Å", "r2SCAN_energies_along_it_eV": [0.18, 0.64, 0.94, 0.94, 1.29, 0.4, 0.26]}], "a_sequence_of_hops_that_repeats": [1, 2, 3, 4, 5, 1], "at_the_highest_saddle": "Nearest to the guest are 4 O at 1.57 to 1.60 Å and 1 O at 2.10 Å.", "r2SCAN_top_of_the_lowest_path_found_that_passes_through_A_as_relaxed_eV": 1.86}, "r2SCAN_as_relaxed_by_sites_in_the_supercell_eV": {"80": 0.93, "270": 1.48, "80, for the larger cell's form and saddle": 1.68}, "structures": {"about": "The cells are the host's r²SCAN ones. The atoms are those within 4.5 Å of the guest, in Å from it, as r²SCAN relaxed them. The saddle needn't lie beside the lowest form.", "space_group": "R-3c (167)", "conventional_cell_ang": [[5.368, 0.0, 0.0], [-2.684, 4.649, 0.0], [0.0, 0.0, 13.11]], "supercell_ang": [[-8.052, -4.649, 13.11], [-8.052, 4.649, -13.11], [0.0, -9.297, -13.11]], "lowest_form": ["P 0.00 0.00 0.00", "O -0.03 1.15 0.97", "O -1.09 0.05 -1.04", "O 1.36 0.04 -0.71", "O -0.30 -1.29 0.83", "Al 1.45 -1.84 0.36", "O 2.03 -0.83 1.58", "O 0.80 -2.35 -1.14", "La -2.56 1.12 1.20", "La 0.41 2.79 -1.17", "Al -2.34 1.05 -2.20", "O -2.09 2.49 -1.00", "La 0.43 -0.63 -3.37", "La -2.35 -2.26 -1.14", "Al 0.40 2.64 2.25", "La 0.44 -0.56 3.45", "La 3.25 1.12 1.15", "O -0.85 1.63 -3.21", "O -3.40 -1.22 1.06", "O 1.74 3.20 1.06", "O -2.06 -0.57 3.21", "O -0.92 3.56 1.22", "O -3.70 0.35 -1.09", "O -0.97 1.88 3.30", "O 1.71 1.57 3.18", "Al -2.39 -2.17 2.29", "O 1.79 1.82 -3.13", "O -2.40 -0.55 -3.24", "Al 3.23 1.04 -2.26", "O 3.19 2.45 -1.04", "O 2.55 -3.18 0.82", "La 0.19 -4.07 1.24", "O -0.84 -2.76 -3.19", "La 3.45 -2.19 -1.41", "O 2.92 -0.56 -3.22", "Al 0.49 -3.78 -2.21", "O -2.33 -3.61 1.08", "O 4.31 0.07 -1.08", "Al 3.20 -2.05 2.33", "O -0.96 -2.98 3.19"], "highest_saddle": ["P 0.00 0.00 0.00", "O -0.86 -1.15 -0.64", "O 0.42 -0.73 1.33", "O 1.34 -0.40 -0.76", "O -0.13 1.41 0.76", "O -1.40 1.13 -1.09", "Al 0.81 -2.26 0.19", "La 1.17 1.82 -1.54", "La -2.30 -0.39 1.39", "Al 0.90 1.31 2.35", "Al -1.92 -0.26 -2.23", "O 2.29 1.86 1.11", "O -0.42 -3.11 1.10", "O -0.37 0.33 -3.29", "Al -1.86 2.80 -0.08", "O -0.63 0.72 3.28", "O 0.97 -3.22 -1.27", "O 2.35 -2.55 0.96", "O -3.37 -0.83 -1.10", "O -3.04 1.87 1.07", "La 3.61 -0.25 1.15", "O -0.48 3.68 -1.08", "La 0.82 -1.83 -3.38", "O 2.05 0.39 3.35", "La 0.83 -1.93 3.45", "O 3.61 1.38 -1.23", "O -1.89 -1.87 -3.11", "O -1.74 -1.82 3.23", "O 2.31 0.61 -3.36", "La -1.94 -3.49 -1.08", "O -3.13 -2.61 1.02", "Al 3.67 -0.17 -2.30", "O 0.83 2.93 3.09", "O 2.21 3.77 -1.05"]}, "notes_on_the_results": {"doubts": ["r²SCAN's barrier changed by +0.54 eV from the smaller supercell to the larger, so it may not be converged in the cell's size."]}, "warnings_in_any_run_including_those_set_aside": {"cutoff_below_recommended": "The cutoff of 420 eV is below the recommended 500 eV.", "changed_spin": "The magnetic moment of an atom or the cell changed by 0.1 Bohr magnetons between two SCF runs.", "neb_end_point": "The last end point is at least 0.331 eV higher than another geometry on the same side of the energy maximum, so the barrier from this end point is underestimated.", "lost_moment": "An atom or the cell lost its initial magnetic moment."}, "run_times": ["a first look at one charge, with several r²SCAN relaxations side by side, in our DFT code (81 atoms): 323 s on 16 vCPUs (AMD EPYC).", "a stretch of the search, which is many r²SCAN relaxations and elastic bands, in our DFT code, 5 runs (81 to 271 atoms): 5,348 to 6,671 s each on 16 vCPUs (AMD EPYC).", "r²SCAN single point, in our DFT code, 2 runs (81 atoms): 24 s each on 16 vCPUs (AMD EPYC).", "r²SCAN single point, at the higher cutoff and on the finer mesh, in our DFT code, 8 runs (271 atoms): 83 to 118 s each on 16 vCPUs (AMD EPYC).", "relaxations in r²SCAN and then in HSE06, in our DFT code, 3 runs (81 atoms): 61 to 65 s each on 16 vCPUs (AMD EPYC).", "elastic bands in r²SCAN and then in HSE06, with their ends' relaxations, in our DFT code, 5 runs (81 atoms): 250 to 378 s each on 16 vCPUs (AMD EPYC).", "HSE06 single point, in our DFT code (81 atoms): 48 s on 16 vCPUs (AMD EPYC).", "r²SCAN single points that test a closed shell against spin-polarised states, in our DFT code, 3 runs (81 to 271 atoms): 51 to 191 s each on 16 vCPUs (AMD EPYC)."]}